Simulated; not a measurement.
{"formula": "Ba2NdBiO6", "space_group": "C2/m", "property": "dielectric response", "method": {"name": "r²SCAN perturbation theory, at 0 K", "program": "our DFT code", "known_error": "In our tests of r²SCAN on salts of Pb or Bi, without spin–orbit coupling, the static permittivity was typically 17% from the measured one and up to 68% (12 crystals), and no electronic permittivity under 10 was compared with a measurement, but no tested crystal had 4f in the core."}, "notes": ["The indices and the reflectance, at normal incidence, hold well below the gap and above the vibrations, and the polarisability is by Clausius and Mossotti's relation. A single permittivity is a mean over directions, and the single index and the reflectance follow from the mean electronic permittivity. The principal indices are listed lowest first, and the birefringence is their spread.", "Tensors have x along a and y in the plane of a and b, and a Born tensor is that of the atom at its site's listed position, with a row for each direction of the field. An element's sites are numbered in the structure's order.", "The listed frequencies are harmonic, at Γ and transverse, with each degenerate set given once. Stability away from Γ wasn't calculated.", "The remaining notes are on the crystal's structure and ground state.", "Nd is calculated as trivalent, with its 4f electrons held in the core, so their moment and levels are left out. Its PAW file is pslibrary's, regenerated with an added f projector that was set by agreement with VASP.", "The gap in r²SCAN is usually too narrow, but the 4f levels that are left out, above all Pr's and Tb's, can really lie inside a wide gap, and make the real one narrower still.", "The ground state's values with spin–orbit coupling are our DFT code's without it, plus the changes that VASP finds in r²SCAN, since our DFT code can't add it with our PAW files that hold 4f electrons in the core."], "structure": {"cell": {"a": 10.659, "b": 6.169, "c": 6.222, "beta": 125.24}, "sites": [["Ba", "4i", 0.2481, 0, 0.7413], ["Nd", "2a", 0, 0, 0], ["Bi", "2d", 0, 0.5, 0.5], ["O", "4i", 0.2638, 0, 0.1918], ["O", "8j", 0.0395, 0.2604, 0.3042]], "relaxed_in": "r²SCAN", "starting_structure": "a calculated one from the Materials Project"}, "values": {"static_permittivity": 23.4, "electronic_permittivity": 4.47, "ionic_permittivity": 19.0, "refractive_index": 2.11, "principal_refractive_indices": [2.105, 2.106, 2.129], "birefringence": 0.024, "reflectance_below_the_gap": 0.128, "electronic_polarisability_Å3_per_formula_unit": 21.4, "static_permittivity_tensor": [[21.7, 0, 1.1], [0, 28.4, 0], [1.1, 0, 20.2]], "electronic_permittivity_tensor": [[4.46, 0, -0.04], [0, 4.44, 0], [-0.04, 0, 4.51]], "born_charges_e": [{"site": "Ba", "mean": 2.67, "tensor": [[2.63, 0, -0.07], [0, 2.63, 0], [-0.16, 0, 2.74]]}, {"site": "Nd", "mean": 4.62, "tensor": [[4.56, 0, -0.36], [0, 4.53, 0], [0.31, 0, 4.78]]}, {"site": "Bi", "mean": 4.98, "tensor": [[5.04, 0, 0.25], [0, 4.99, 0], [-0.24, 0, 4.9]]}, {"site": "O1", "mean": -2.49, "tensor": [[-2.93, 0, -0.68], [0, -1.84, 0], [-0.71, 0, -2.69]]}, {"site": "O2", "mean": -2.49, "tensor": [[-2.25, 0.5, 0.4], [0.48, -2.77, -0.63], [0.42, -0.59, -2.45]]}], "infrared_active_frequencies_cm-1": [87, 102, 115, 166, 167, 177, 182, 206, 243, 245, 251, 272, 520, 525, 538], "permittivity_that_each_adds": [4.69, 2.37, 1.35, 1.7, 1.05, 1.56, 0.26, 0.38, 1.18, 0.6, 1.46, 1.12, 0.42, 0.44, 0.38], "other_optical_frequencies_cm-1": [54, 64, 96, 101, 105, 190, 315, 322, 338, 517, 524, 669], "highest_polar_longitudinal_frequency_cm-1": 634}, "ground_state": {"method": "r²SCAN", "program": "our DFT code", "energy_above_hull_meV_per_atom": 0, "magnetic_order_without_4f_moments": "none"}, "notes_on_the_results": {"notes": ["Of the 19.0 that the ions add to the mean permittivity, 4.69 comes from the vibration at 87 cm⁻¹ (kinetic energy 57% Ba, 22% O and 17% Bi), 2.37 from that at 102 cm⁻¹ (61% Ba, 20% Bi and 13% O) and 1.70 from that at 166 cm⁻¹ (67% Nd, 22% O and 10% Bi). The polar vibrations' mean frequency, weighted by what each adds and taken over inverse squares, is 126 cm⁻¹.", "The lowest optical vibration's kinetic energy is 89% O and 11% Ba, and the highest one's 100% O.", "The structure's symmetry forbids piezoelectricity."]}, "run_times": {"this_property": ["Our DFT code, r²SCAN DFPT Γ-point phonons, permittivity and Born charges with their ground state (10 atoms, 96 k-points, 256-point k-mesh for the field's response in a reduced basis, 768-point k-mesh for the sum of the electric susceptibility): 5.5 min on 16 vCPUs (AMD EPYC)."]}}